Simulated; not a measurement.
{"formula": "Rb2NaInF6", "space_group": "Fm-3m", "property": "electric field gradients and quadrupole couplings", "method": {"name": "r²SCAN", "program": "dft", "known_error": "In our tests on 74 crystals, 83 quadrupole couplings of various elements lay typically 10% from the measured ones, and within 25% four times in five, though small ones can be far off."}, "notes": ["The gradients are for atoms at rest. Vzz is the tensor's principal value of largest size.", "Spin–orbit coupling is left out, which can move the gradients at and beside In. In our tests it moved some heavy elements' by next to nothing, and Bi's in Bi₂Se₃ by over half.", "The remaining notes are on the crystal's structure and ground state.", "The gap of a halide in r²SCAN is typically 25 to 35% too narrow, by our tests."], "values": {"sites": {"Rb": {"Vzz_1e21_V_per_m2": 0.0}, "Na": {"Vzz_1e21_V_per_m2": 0.0}, "In": {"Vzz_1e21_V_per_m2": 0.0}, "F": {"Vzz_1e21_V_per_m2": 6.94, "asymmetry": 0.0, "Vzz_axis": "along ⟨100⟩ (along its bonds to In and Na)"}}}, "structure": {"cell": {"a": 8.658}, "sites": [["Rb", "8c", 0.25, 0.25, 0.25], ["Na", "4a", 0, 0, 0], ["In", "4b", 0.5, 0.5, 0.5], ["F", "24e", 0.2602, 0, 0]], "relaxed_in": "r²SCAN", "starting_structure": "a calculated one from the Materials Project"}, "ground_state": {"method": "r²SCAN", "program": "dft", "energy_above_hull_meV_per_atom": 0, "magnetic_order": "none"}, "notes_on_the_results": {"notes": ["Among the atoms of F, Vzz lies along 3 different directions.", "By Löwdin's projections, F's p orbital along the axis of Vzz holds 1.84 electrons, and the two across it 1.95 each on average. These counts move charge from anions to cations, so they compare only between sites with like neighbours, and to about 0.03 electron. In our tests an imbalance of under 0.2 electron followed the gradient poorly."]}, "run_times": {"this_property": ["r²SCAN single point with electric field gradients (10 atoms, 6×6×6 k-mesh): 7 s on 4 vCPUs (Intel Xeon).", "r²SCAN single point (10 atoms, 6×6×6 k-mesh): 8 s on 4 vCPUs (Intel Xeon).", "Together these used 60 vCPU-seconds."]}}